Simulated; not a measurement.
{"formula": "KAlSiO4", "space_group": "P31c", "property": "elastic stiffness", "method": {"name": "r²SCAN, from the stresses under small strains with the atoms relaxed, at 0 K", "program": "dft", "known_error": "In our tests of r²SCAN on semiconductors and insulators without moments, the bulk modulus was typically 6% from the measured one (167 crystals), and the shear modulus 4%, mostly too high (57)."}, "notes": ["The remaining notes are on the crystal's structure and ground state.", "The gap in r²SCAN is typically 20 to 30% too narrow, by our tests."], "caution": "Some of these results are doubtful; see the notes after them.", "values": {"bulk_modulus_GPa": null, "shear_modulus_GPa": null, "young_modulus_GPa": null, "poisson_ratio": null, "elastically_stable": null, "elastic_constants_GPa": null, "density_g_per_cm3": 2.61}, "measured": ["The measured bulk modulus is 59.7 GPa, by x-ray diffraction under pressure, on a single crystal (Gatta et al., American Mineralogist, 2011).", "A bulk modulus that is fitted to volumes under pressure depends on how fast the fit lets it rise with pressure, and can be off by several per cent. At room temperature it also tends to lie below its value at 0 K.", "Measured on KAlSiO4 (kaliophilite): density 2.61 g/cm³ (printed as specific gravity).", "Measured on KAlSiO4 (kaliophyllite): density 2.61 g/cm³."], "structure": {"cell": {"a": 5.147, "c": 8.774}, "sites": [["K", "2a", 0, 0, 0], ["Al", "2b", "1/3", "2/3", 0.1929], ["Si", "2b", "1/3", "2/3", 0.8107], ["O", "2b", "1/3", "2/3", 0.9951], ["O", "6c", 0.0149, 0.3909, 0.7526]], "relaxed_in": "r²SCAN", "starting_structure": "a measured one from the Crystallography Open Database"}, "ground_state": {"method": "r²SCAN", "program": "dft", "energy_above_hull_meV_per_atom": 0, "magnetic_order": "none"}, "notes_on_the_results": {"notes": ["A strain of about 1% moves atoms by up to 0.16 Å, too far for the stresses to be taken as linear in it, so there are no reliable elastic constants. The crystal is very soft along that motion, or unstable. Atoms of the site O1, counting that element's sites in the structure's order, move furthest, one of them roughly along [210], under the strain ε₃ = −1%, ε₅ = +1.5% (x along a and y in the plane of a and b).", "A linear fit to the stresses all the same gives, in GPa, C₁₁ = 90.5, C₁₂ = 46.3, C₁₃ = 33.1, C₃₃ = 171, C₄₄ = 35.2, C₁₅ = 13.2 (atoms relaxed under strains of about 1%, x along a and y in the plane of a and b). Hill's mean of those gives a bulk modulus of 62.7 GPa and a shear modulus of 29.3 GPa. These numbers may be far off, and don't count as results."]}, "run_times": {"this_property": ["r²SCAN relaxation in a fixed cell for the elastic constants, 4 runs (14 atoms, 144 k-points): from 21 s (6 steps) to 38 s (10 steps) on 16 vCPUs (AMD EPYC), summing to 1.9 min."]}}